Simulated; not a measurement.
{"formula": "BaAgScS3", "space_group": "Cmcm", "property": "orbital make-up of the electronic states", "method": {"name": "r²SCAN, with Löwdin's projections of the states", "program": "our DFT code", "known_error": "In our tests on 61 crystals, our DFT code and VASP agreed within 0.05 eV on a centre and 1 point on a share nine times in ten, but another choice of orbitals often changes a share by 10 to 60% of itself, and typically moves a centre by 0.1 eV, or by 0.3 for an early metal's d and 0.7 for a metal's p."}, "notes": ["Our DFT code projects the states on free atoms' orbitals, made orthogonal by Löwdin's method, and our own script averages over energy, so counts and shares are approximate.", "A shell's centre is the mean energy of the middle 80% of its filled states, over all its element's atoms, and its marks are the means around their 10% and 90% points. Its count includes its share of the bonds, so a formally empty shell has one too.", "Energies are from the valence-band top, and states are counted down to −12 eV, or −17 for Ba 5p, Sc 3d and S 3p. A shell may have gaps between its marks, so its centre is a mean and needn't be a level. Weight in a distant band can pull a mark far out, and the centre too.", "The shares of the highest filled and the lowest empty state are means over any states that are degenerate with them. Those within 0.3 eV can differ, since a flatter band nearby can outweigh that state.", "The rest of the states lies in shells that aren't named, such as most elements' outer s, or in no orbital, as between the atoms. Most metals' empty p shells aren't projected on, so their neighbours' counts and shares take in part of that weight.", "The empty d shell of Ba is projected on for the shares, and not for the counts.", "The d shells of Ba and Sc are wide enough to take in part of the neighbours' states, so their weight in the filled states can be too high.", "These states are calculated without spin–orbit coupling, which would split Ba 5p.", "The remaining notes are on the crystal's structure and ground state.", "r²SCAN puts Cu's and Ag's filled d levels too high, so such a compound's gap is typically 0.6 to 1.1 eV too narrow, and can close."], "structure": {"cell": {"a": 4.013, "b": 13.612, "c": 10.043}, "sites": [["Ag", "4c", 0, 0.4639, 0.25], ["Ba", "4c", 0, 0.7459, 0.25], ["Sc", "4a", 0, 0, 0], ["S", "4c", 0, 0.0724, 0.25], ["S", "8f", 0, 0.3714, 0.0402]], "relaxed_in": "r²SCAN", "starting_structure": "a calculated one from the Open Quantum Materials Database"}, "values": {"filled_shells": {"Ag 4d": {"electrons_per_atom": 9.7, "centre_eV": -4.02, "lower_mark_eV": -5.0, "upper_mark_eV": -1.4}, "Ba 5p": {"electrons_per_atom": 6.0, "centre_eV": -12.74, "lower_mark_eV": -13.6, "upper_mark_eV": -11.8}, "Sc 3d": {"electrons_per_atom": 1.6, "centre_eV": null, "lower_mark_eV": null, "upper_mark_eV": -1.1}, "S 3p": {"electrons_per_atom": 5.1, "centre_eV": -2.51, "lower_mark_eV": -4.7, "upper_mark_eV": -0.8}}, "shares_within_0.3_eV_of_the_valence_band_top_percent": {"S 3p": 76, "Ag 4d": 18, "Ba 5d": 3, "Sc 3d": 2, "the rest": 2}, "shares_within_0.3_eV_of_the_conduction_band_bottom_percent": {"Sc 3d": 67, "Ba 5d": 19, "S 3p": 6, "Ag 4d": 2, "the rest": 7}, "shares_of_the_highest_filled_state_percent": {"S 3p": 79, "Ag 4d": 17, "Ba 5d": 2, "the rest": 1}, "shares_of_the_lowest_empty_state_percent": {"Sc 3d": 58, "Ba 5d": 26, "S 3p": 5, "Ag 4d": 3, "the rest": 9}}, "ground_state": {"method": "r²SCAN", "program": "our DFT code", "energy_above_hull_meV_per_atom": 47, "magnetic_order": "none"}, "notes_on_the_results": {"notes": ["Part of Sc 3d lies far down, among the s bands, which pull its lower mark down to −8.7 eV, and can pull its centre too, which comes out at −2.75 eV, so neither is given as a value.", "The highest energy at which Ba 5p holds most of the states is −12.50 eV, with no empty range between that and the next filled states."]}, "run_times": {"this_property": ["Our DFT code, r²SCAN single point with density of states, 2 runs (12 atoms, 147 k-points, 1,350-point k-mesh for the density of states): 32 to 34 s each on 16 vCPUs (AMD EPYC).", "Of these, the runs added for the analysis of the shells (methods run: r²SCAN) used 8.5 vCPU-minutes.", "Of these, the runs added for the analysis of the band edges (methods run: r²SCAN) used 9.1 vCPU-minutes.", "A calculation may also rest on runs that weren't added for it."]}}